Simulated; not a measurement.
{"formula": "MnMoO4", "space_group": "P2/c", "property": "relaxed structure and ground state", "method": {"name": "RPBE", "program": "dft", "in_general": "The crystal is relaxed with density functional theory in a plane-wave PAW code, using RPBE, a GGA functional, with spin. DFT starts from a learned potential's guess (PET-MAD or PET-OMat) where that lies near the starting structure, and from the starting structure too where the guess goes far. A few collinear magnetic orders are tried wherever a moment survives, and the relaxation keeps the starting symmetry unless such an order lowers it. All this is at 0 K, for perfectly ordered crystals, without zero-point energy, spin–orbit coupling, a Hubbard U or long-range dispersion forces.", "caveats": ["This is the dense wolframite form. The usual form is in C2/m, and is calculated apart."]}, "structure": {"cell": {"a": 4.826, "b": 5.935, "c": 4.997, "beta": 90.89}, "sites": [["Mn", "2e", 0, 0.191, 0.25], ["Mo", "2f", 0.5, 0.6847, 0.25], ["O", "4g", 0.2473, 0.1303, 0.5958], ["O", "4g", 0.2853, 0.3936, 0.0544]], "relaxed_in": "RPBE", "starting_structure": "a calculated one from the Materials Project", "before_relaxation": {"space_group": "P2/c", "cell": {"a": 4.749, "b": 5.729, "c": 4.951, "beta": 90.59}, "sites": [["Mn", "2e", 0, 0.182, 0.25], ["Mo", "2f", 0.5, 0.6852, 0.25], ["O", "4g", 0.2451, 0.1232, 0.6006], ["O", "4g", 0.2846, 0.3942, 0.0577]]}}, "values": {"volume_Å3_per_atom": 11.93, "density_g_per_cm3": 4.99, "formation_energy_eV_per_atom": -1.725, "band_gap_eV": 1.06, "least_direct_gap_eV": 1.14, "magnetic_order": "antiferromagnetic", "net_spin_moment_μB_per_formula_unit": 0.0, "largest_atomic_spin_moment_μB": 3.93}, "notes_on_the_results": {"notes": ["Relaxed MnMoO₄: space group P2/c, 12 atoms in the primitive cell, 11.93 Å³ per atom, 4.99 g/cm³", "Neighbours: Mn has 6 O (2 at 2.08, 2 at 2.12 and 2 at 2.38 Å) [MnO₆ octahedron, uneven bonds, angles 74 to 109°]. Mo has 6 O (2 at 1.80, 2 at 1.91 and 2 at 2.23 Å) [MoO₆ octahedron, uneven bonds, angles 74 to 105°]. O1 has 1 Mo at 1.80 Å and 2 Mn at 2.12 and 2.38 Å. O2 has 2 Mo at 1.91 and 2.23 Å and 1 Mn at 2.08 Å. The shortest Mo–Mo distance is 3.32 Å, Mn–Mn 3.37 Å and Mn–Mo 3.52 Å.", "Formation energy: −1.725 eV per atom, from α-Mn (space group I-43m, taken as ferrimagnetic, unlike the real metal), bcc Mo (space group Im-3m) and O₂ molecules.", "Magnetism: antiferromagnetic, with no net moment. Spins are parallel out to 4.44 Å, and opposed in all of the Mn–Mn pairs at 4.83 Å and in none at 5.00 Å. The spins form alternating (100) layers, 4.8 Å apart. The moments within atomic spheres, whose radii are about 0.4 of each atom's shortest bond and so grow with it, are Mn ±3.93 μB.", "This is the lowest state found from 14 collinear starts. On the structure relaxed from parallel spins, rougher runs with fewer k-points give the states these energies in meV per Mn, by the share of Mn–Mn pairs that are opposed: this order (none at 3.41 Å, none at 4.41 Å, all at 4.85 Å and half at 5.97 Å), −36; half at 3.41 Å, half at 4.41 Å, half at 4.85 Å and half at 5.97 Å, −33; none at 3.41 Å, all at 4.41 Å, all at 4.85 Å and all at 5.97 Å, −30; half at 3.41 Å, half at 4.41 Å, none at 4.85 Å and 3/4 at 5.97 Å, −29; all at 3.41 Å, none at 4.41 Å, all at 4.85 Å and half at 5.97 Å, −23; parallel, 0. With each relaxed and with the full k-points, this state lies 38 meV per Mn below parallel spins. The list leaves out further states, from −29 up.", "Band gap (RPBE): 1.06 eV, indirect. The least direct gap is 1.14 eV. That is in the zone of the magnetic cell, which is twice as large as the crystal's primitive cell and folds its bands."]}, "run_times": {"this_calculation": ["RPBE single point, 16 runs (spin-polarised): from 9 s (12 atoms, 72 k-points) to 20 s (12 atoms, 256 k-points) on 4 vCPUs (Intel Xeon), summing to 3.4 min.", "RPBE single point, 7 runs (spin-polarised): from 4 s (24 atoms, 48 k-points, light settings) to 14 s (48 atoms, 30 k-points, light settings) on 16 vCPUs, summing to 61 s.", "RPBE relaxation, 2 runs (spin-polarised): 10 s (12 atoms, 150 k-points, 9 steps) and 23 s (24 atoms, 36 k-points, 7 steps) on 16 vCPUs (AMD EPYC).", "RPBE single point with band energies, 3 runs (24 atoms, 128 k-points, spin-polarised): from 12 s (bands at 36 k-points) to 19 s (bands at 94 k-points) on 16 vCPUs (AMD EPYC), summing to 43 s.", "Together these used 50 vCPU-minutes."]}}